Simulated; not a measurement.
{"formula": "AgBr", "space_group": "Fm-3m", "property": "the optical frequencies, with the atoms that move in each", "method": {"name": "lattice dynamics at Γ, starting from the crystal as relaxed in LAK", "program": "VASP 6.6.1", "run_in": "LAK", "as_run": ["VASP calculated the vibrations at Γ from displacements in LAK, for the relaxed crystal."], "in_general": "The harmonic frequencies at the zone centre of the primitive cell are calculated in the ground state's own method and magnetic order, for a metal or an insulator. They leave out the longitudinal shift, anharmonicity and the rest of the zone, so they can't show that a crystal is stable. Against 15 or more crystals' measurements, r²SCAN's and HSE06's highest frequency was typically 2 or 3% off, more if soft. Our DFT code gives the force constants, or VASP the forces on displaced atoms, from which our own scripts take them. The scripts impose the crystal's symmetry and the acoustic sum rule, and find the modes."}, "notes": ["VASP calculated the vibrations at Γ from displacements in LAK, for the relaxed crystal."], "structure": {"cell": {"a": 5.939}, "sites": [["Ag", "4a", 0, 0, 0], ["Br", "4b", 0.5, 0.5, 0.5]], "relaxed_in": "LAK", "starting_structure": "a measured one from the Crystallography Open Database"}, "values": {"lowest_optical_vibration_at_Γ_in_cm⁻¹": 74, "highest_vibration_at_Γ_without_the_longitudinal_shift_in_cm⁻¹": 74}, "notes_on_the_results": {"notes": ["Optical vibrations at Γ in cm⁻¹: 74 (×3). Its kinetic energy is 57% Br and 43% Ag. In a polar crystal these are the transverse frequencies.", "Each element's frequency in cm⁻¹, if one of its atoms moved in every primitive cell, all in step, with the other atoms held, as a root mean square over sites and directions: Ag 49 and Br 56. The root mean square of all the frequencies at Γ, with the three acoustic ones as zero, is 53 cm⁻¹."]}, "run_times": {"this_calculation": ["VASP, LAK forces in one displaced cell for Γ phonons, 4 runs (2 atoms, 6×6×6 k-mesh): 25 to 36 s each on 16 vCPUs (AMD EPYC), summing to 1.9 min."]}}